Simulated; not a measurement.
{"conductor": "Cu (fcc)", "grain_boundary": "asymmetric 52.2° boundary (3 -4 0)/(2 -11 10) (Σ75)", "guest": "O", "series": ["One O atom in each repeat of the asymmetric 52.2° boundary (3 -4 0)/(2 -11 10) (Σ75) of Cu (fcc)"], "method_of_the_energies": "Plane-wave PAW DFT in our DFT code, at 0 K, without vibrations or spin–orbit coupling. The periodic cell has 251 atoms, and two boundaries about 15 Å apart, which an inversion makes alike. r²SCAN relaxed its atoms (to 0.015 eV/Å, on a coarser mesh, and without the program's test for saddles) and its third vector. The energies are single points on a mesh of 20 k-points in the whole zone, in a single layer along the normal, with a Gaussian smearing of 0.15 eV extrapolated to none, and with the search for lower electronic states on. Those in PBEsol and RPBE are on r²SCAN's structures, scaled evenly to each method's own bulk volume. The plane waves fade out smoothly around 540 eV in r²SCAN, 510 eV in PBEsol and 510 eV in RPBE. The segregation energy is the cost of moving the guest to the boundary from the perfect crystal, so a negative one favours the boundary. In the perfect crystal the guest has the lowest of 3 forms that r²SCAN relaxed, in holes that a learned potential proposed or in an atom's place. That cell is fixed, and has 144 sites and 78 k-points. Any of the host's atoms that are gained or lost count at the bulk's energy. The clean boundary has the same cutoffs and k-points.", "method_of_the_resistance": "Landauer transmission at zero bias between two semi-infinite perfect crystals, from plane-wave PAW DFT in our DFT code, in r²SCAN, PBEsol and LAK (the meta-GGA of Lebeda, Aschebrock and Kümmel), all on one structure. The junction's potential comes from a slab of 379 atoms, with about 15 Å or more of each crystal, k-points that span 38 Å or more, a Gaussian smearing of 0.1 eV and no search for lower electronic states. Each crystal's potential comes from a bulk run of its own. The plane waves fade out smoothly around 540 eV in r²SCAN, 510 eV in PBEsol and 570 eV in LAK. The conductance per area, G, is averaged over the electrons' energies at 300 K, with the atoms at rest, and is summed over 62 inequivalent k-points in r²SCAN, on a fixed mesh of 12×10. With G₁ and G₂ the perfect crystals' ballistic conductances, the specific resistance is 1/G − (1/G₁ + 1/G₂)/2, a formula that takes the arriving electrons' directions to be randomised. 1 fΩ m² is 10⁻¹⁵ Ω m². The junction is one boundary of the periodic cell, cut midway to the next on each side, and not relaxed again. The program's second, refined self-consistent run was left out.", "structure_found_by": "The clean boundary is the lowest that r²SCAN relaxed after a search on learned potentials. The learned potential PET-MAD relaxed one O atom in each of 176 of the boundary's holes, which gave 96 unlike sites that lie within 4 Å of its plane and beside a disturbed atom. This series takes that potential's three lowest, and others spread evenly over its ranks. This one was number 31 from the lowest, and r²SCAN relaxed it, with no annealing. The guests repeat with the cell.", "tests": "For three lone O and C atoms at such boundaries in Ru and Cu, finer meshes at the boundary changed the segregation energy by at most 0.025 eV (2.5%). A finer sum over k-points, with 15 Å of each crystal in place of 11, changed the added resistance by at most 3% of itself. Thicker grains weren't tested with a guest. Without one, grains about 1.7 times as thick changed the resistance by 7% in MoSi2, by 4% in Cu and by under 2% in seven other conductors. On 15 ordered grain boundaries in 11 conductors, 25 Å of each crystal in the slab changed the resistance by at most 0.5%. As a second code, SIESTA with TBtrans repeated 21 of our smaller general boundaries and faults in PBEsol, on the same structures and by the same formula. Of those, 9 had guests, and all were drawn at random. Our DFT code's whole resistance differed from SIESTA's by a median 0.9%, and by at most 19%.", "lab_check": "We found no usable measurement of what a known amount of an impurity adds to a boundary's resistance. On elemental metals' clean boundaries this method missed its lab check, as in earlier studies, since real polycrystals resisted up to several times as much. These energies haven't been compared with measurements.", "geometry": {"chosen": "At random, from the boundaries with unlike planes on the two sides that fit a small periodic cell, are turned by over 15° and lie over 10° from a symmetric one, leaving out those near Σ3 to Σ11. It stands for a general boundary, but isn't a draw from a real film's.", "lower grain": {"plane": "(3 -4 0)", "along_x": "[4 3 1]"}, "upper grain": {"plane": "(2 -11 10)", "along_x": "[5 0 -1]"}, "disorientation_deg": 52.2, "that_smallest_equivalent_rotation's_axis_from_the_boundary's_normal_deg": 90, "sigma": 75, "largest_strain_of_either_grain_in_the_plane_percent": 0.0, "r²SCAN_lattice_constants_A": [3.576, 3.576, 3.576]}, "guests_per_nm2": 1.04, "segregation_energy_eV": {"r²SCAN": -0.81, "PBEsol": -0.87, "RPBE": -0.69}, "resistance": {"r²SCAN": {"specific_resistance_fOhm_m2": 0.301, "conductance_per_fOhm_m2": 0.8642, "perfect_crystal's_ballistic_conductance_per_fOhm_m2": 1.17, "percent_of_channels_reflected": 26.0, "percent_that_must_reflect_for_want_of_a_channel_at_the_same_wavevector_of_this_cell": 3.0, "change_in_the_resistance_on_every_other_k_point_percent": 0.7}, "PBEsol": {"specific_resistance_fOhm_m2": 0.299, "conductance_per_fOhm_m2": 0.8665, "perfect_crystal's_ballistic_conductance_per_fOhm_m2": 1.17, "percent_of_channels_reflected": 25.9, "percent_that_must_reflect_for_want_of_a_channel_at_the_same_wavevector_of_this_cell": 3.0, "change_in_the_resistance_on_every_other_k_point_percent": 0.6}, "LAK": {"specific_resistance_fOhm_m2": 0.308, "conductance_per_fOhm_m2": 0.8583, "perfect_crystal's_ballistic_conductance_per_fOhm_m2": 1.17, "percent_of_channels_reflected": 26.4, "percent_that_must_reflect_for_want_of_a_channel_at_the_same_wavevector_of_this_cell": 3.0, "change_in_the_resistance_on_every_other_k_point_percent": 0.4}}, "its_range_across_methods_as_percent_of_their_mean": 3.0, "resistivity_that_one_such_boundary_across_a_line_every_10_nm_would_add_uOhm_cm": {"r²SCAN": 3.01, "PBEsol": 2.99, "LAK": 3.08}, "the_clean_boundary": {"r²SCAN_energy_J_m2": 0.93, "specific_resistance_fOhm_m2": {"r²SCAN": 0.196, "PBEsol": 0.195, "LAK": 0.202}}, "added_resistance": {"fOhm_m2": {"r²SCAN": 0.105, "PBEsol": 0.104, "LAK": 0.106}, "as_percent_of_the_clean": {"r²SCAN": 53.7, "PBEsol": 53.0, "LAK": 52.5}, "agreement": "Every method has the resistance rise.", "fOhm_m2_on_every_other_k_point": {"r²SCAN": 0.104, "PBEsol": 0.103, "LAK": 0.105}}, "the_boundary": {"about": "In r²SCAN, against the perfect crystal with as many atoms. An atom is disturbed if its dozen or so nearest neighbours lie, as a root mean square, over 0.25 Å from their places on either side. Those counts, the distances and the holes are of the host's atoms alone. A guest's neighbours reach to 1.25 times its shortest bond to another element, allowing for the atoms' sizes.", "guests": [{"height_over_the_boundary's_plane_A": 1.3, "neighbours_A": [["Cu", 1.99], ["Cu", 2.05], ["Cu", 2.06], ["Cu", 2.07], ["Cu", 2.09], ["Cu", 2.2]], "Voronoi_volume_A3": 8.8, "Bader_charge_e": -1.11}], "the_guest_in_the_bulk": {"sort": "an added atom", "neighbours_A": [["Cu", 1.96], ["Cu", 1.96], ["Cu", 1.97], ["Cu", 1.97], ["Cu", 1.97], ["Cu", 1.97]], "Voronoi_volume_A3": 7.6, "Bader_charge_e": -1.17}, "farthest_that_a_host_atom_moved_A": 0.4, "with_the_guests": {"repeat's_area_A2": 95.9, "excess_volume_A3_per_A2": 0.29, "disturbed_atoms_per_nm2": 39.6, "thickness_of_their_layer_A": 7.2, "change_in_pairs_within_3.05_A_per_nm2": {"Cu–Cu": -17.7}, "shortest_distances_A": {"Cu–Cu": {"here": 2.31, "in_the_bulk": 2.53}}, "roomiest_hole's_distance_to_its_atoms_A": {"here": 2.09, "in_the_bulk": 1.79}}, "clean": {"repeat's_area_A2": 95.9, "excess_volume_A3_per_A2": 0.21, "disturbed_atoms_per_nm2": 38.6, "thickness_of_their_layer_A": 5.9, "change_in_pairs_within_3.05_A_per_nm2": {"Cu–Cu": -10.4}, "shortest_distances_A": {"Cu–Cu": {"here": 2.29, "in_the_bulk": 2.53}}, "roomiest_hole's_distance_to_its_atoms_A": {"here": 2.0, "in_the_bulk": 1.79}}}, "structure": {"repeat_in_the_plane_A": [[9.1162, 0.0, 0.0], [2.1037, 10.5187, 0.0]], "lower_crystal": {"fills_the_heights_below_A": -0.179, "vectors_A": [[0.7012, 3.5062, 0.0], [-8.415, 3.5062, 0.0], [-2.4544, 0.4909, 0.3576]], "atoms_A": [["Cu", 0.0, 0.0, 0.0]]}, "atoms_between_A": [["Cu", 0.695, 3.501, -0.011], ["Cu", 0.0, 0.0, 0.0], ["Cu", 1.408, 7.018, 0.011], ["Cu", 8.062, 7.505, 0.352], ["Cu", 6.652, 0.49, 0.367], ["Cu", 7.361, 3.999, 0.367], ["Cu", 5.613, 7.992, 0.709], ["Cu", 4.204, 0.977, 0.719], ["Cu", 4.91, 4.493, 0.725], ["Cu", 2.453, 4.983, 1.053], ["Cu", 1.751, 1.464, 1.065], ["Cu", 3.155, 8.488, 1.069], ["Cu", 9.807, 8.979, 1.428], ["Cu", 8.398, 1.958, 1.429], ["Cu", 9.12, 5.481, 1.434], ["Cu", 6.663, 5.969, 1.79], ["Cu", 5.957, 2.458, 1.792], ["Cu", 7.351, 9.455, 1.797], ["Cu", 4.205, 6.463, 2.129], ["Cu", 4.9, 9.94, 2.148], ["Cu", 3.511, 2.947, 2.151], ["Cu", 1.039, 3.434, 2.454], ["Cu", 2.436, 10.442, 2.486], ["Cu", 1.752, 6.958, 2.508], ["Cu", 8.412, 7.44, 2.856], ["Cu", 7.725, 3.953, 2.865], ["Cu", 6.981, 0.4, 2.884], ["Cu", 4.542, 0.894, 3.214], ["Cu", 5.945, 7.911, 3.234], ["Cu", 5.275, 4.447, 3.246], ["Cu", 2.799, 4.928, 3.516], ["Cu", 2.1, 1.381, 3.545], ["Cu", 3.488, 8.411, 3.586], ["Cu", 8.725, 1.876, 3.909], ["Cu", 10.145, 8.904, 3.933], ["Cu", 9.497, 5.435, 3.947], ["Cu", 6.307, 2.416, 4.254], ["Cu", 7.04, 5.929, 4.317], ["Cu", 7.663, 9.343, 4.336], ["Cu", 4.533, 6.386, 4.629], ["Cu", 3.891, 2.893, 4.654], ["Cu", 5.228, 9.838, 4.677], ["Cu", 1.369, 3.344, 4.868], ["Cu", 2.757, 10.374, 4.956], ["Cu", 2.115, 6.913, 5.08], ["Cu", 8.103, 3.926, 5.344], ["Cu", 8.77, 7.368, 5.365], ["Cu", 7.265, 0.3, 5.415], ["Cu", 4.853, 0.838, 5.647], ["Cu", 6.224, 7.755, 5.822], ["Cu", 5.709, 4.51, 5.823], ["Cu", 3.073, 4.778, 5.933], ["Cu", 2.461, 1.328, 6.002], ["Cu", 3.812, 8.376, 6.157], ["Cu", 8.987, 1.786, 6.389], ["Cu", 10.422, 8.87, 6.455], ["Cu", 9.856, 5.417, 6.515], ["Cu", 6.639, 2.371, 6.632], ["Cu", 7.928, 9.142, 6.924], ["Cu", 4.497, 6.256, 7.108], ["Cu", 1.572, 3.174, 7.224], ["Cu", 5.532, 9.863, 7.251], ["Cu", 4.328, 3.091, 7.287], ["Cu", 3.118, 10.365, 7.363], ["Cu", 7.758, 6.467, 7.378], ["Cu", 8.233, 3.955, 7.776], ["Cu", 2.273, 7.155, 7.813], ["Cu", 5.291, 0.762, 7.935], ["Cu", 7.784, 0.155, 7.985], ["Cu", 2.711, 4.841, 8.34], ["Cu", 5.869, 7.752, 8.363], ["Cu", 2.926, 1.509, 8.463], ["Cu", 6.055, 5.123, 8.555], ["Cu", 9.287, 8.192, 8.73], ["Cu", 6.366, 2.814, 8.964], ["Cu", 9.589, 5.718, 9.016], ["Cu", 3.693, 8.829, 9.184], ["Cu", 0.852, 3.276, 9.442], ["O", 6.686, 0.858, 9.484], ["Cu", 0.963, 0.797, 9.497], ["Cu", 4.069, 6.376, 9.568], ["Cu", 7.162, 9.357, 9.669], ["Cu", 4.285, 3.777, 9.806], ["Cu", 7.506, 6.805, 9.927], ["Cu", 4.65, 1.356, 10.143], ["Cu", 7.831, 4.351, 10.236], ["Cu", 10.615, 9.728, 10.306], ["Cu", 1.894, 7.31, 10.371], ["Cu", 8.169, 1.895, 10.459], ["Cu", 2.235, 4.869, 10.742], ["Cu", 4.997, 10.352, 10.758], ["Cu", 5.437, 7.904, 10.883], ["Cu", 2.55, 2.323, 10.898], ["Cu", 5.737, 5.378, 11.119], ["Cu", 8.866, 8.345, 11.329], ["Cu", 6.065, 2.939, 11.459], ["Cu", 6.456, 0.333, 11.476], ["Cu", 9.239, 5.883, 11.575], ["Cu", 3.295, 8.877, 11.809], ["Cu", 9.573, 3.382, 11.856], ["Cu", 0.788, 0.862, 11.914], ["Cu", 3.65, 6.412, 12.048], ["Cu", 3.952, 3.908, 12.302], ["Cu", 6.775, 9.428, 12.307], ["Cu", 4.306, 1.409, 12.481], ["Cu", 7.135, 6.912, 12.483], ["Cu", 7.491, 4.442, 12.76], ["Cu", 10.309, 9.892, 12.856], ["Cu", 7.824, 1.921, 12.93], ["Cu", 1.533, 7.422, 12.932], ["Cu", 1.861, 4.935, 13.209], ["Cu", 4.666, 10.436, 13.345], ["Cu", 2.198, 2.435, 13.393], ["Cu", 5.045, 7.947, 13.412], ["Cu", 5.377, 5.446, 13.648], ["Cu", 8.536, 8.457, 13.87], ["Cu", 6.085, 0.44, 13.897], ["Cu", 5.719, 2.954, 13.898], ["Cu", 8.891, 5.972, 14.102], ["Cu", 9.222, 3.474, 14.345], ["Cu", 2.943, 8.965, 14.365], ["Cu", 0.469, 0.959, 14.398], ["Cu", 3.28, 6.471, 14.548], ["Cu", 3.611, 3.977, 14.804], ["Cu", 6.427, 9.493, 14.843], ["Cu", 3.956, 1.484, 14.917], ["Cu", 6.787, 6.987, 15.0]], "upper_crystal": {"fills_the_heights_above_A": 15.131, "vectors_A": [[9.1162, 0.0, 0.0], [2.1037, 10.5187, 0.0], [0.3506, -2.5011, 0.1192]], "atoms_A": [["Cu", 6.78, 6.994, 15.071]]}}, "run_times": ["relaxations of the guest in the boundary's holes, on the learned potential PET-MAD (251 atoms): 1,063 s on 32 vCPUs (AMD EPYC).", "r²SCAN relaxation of the boundary with its guest, in our DFT code (251 atoms): 15 s on one H100.", "r²SCAN single points of the grains' perfect crystals, in our DFT code, 2 runs (1 atoms): 8 to 14 s each on one H200.", "r²SCAN relaxation of the clean boundary, in our DFT code (249 atoms): 11 s on one H200.", "relaxations of the guest in the perfect crystal's holes, on the learned potential PET-MAD (145 atoms): 118 s on 16 vCPUs (AMD EPYC).", "r²SCAN relaxation of the guest in the perfect crystal, in our DFT code, 3 runs (144 to 145 atoms): 145 to 305 s each on 16 vCPUs (AMD EPYC).", "r²SCAN single point of the perfect supercell, in our DFT code (144 atoms): 45 s on 16 vCPUs (AMD EPYC).", "r²SCAN single point of the guest in the perfect crystal, in our DFT code (145 atoms): 108 s on one H200.", "r²SCAN single point of the perfect supercell, in our DFT code (144 atoms): 127 s on one H200.", "PBEsol relaxation of the bulk, in our DFT code (1 atoms): 6 s on 16 vCPUs (AMD EPYC).", "PBEsol single point of the guest in the perfect crystal, in our DFT code (145 atoms): 56 s on one H200.", "PBEsol single point of the perfect supercell, in our DFT code (144 atoms): 35 s on one H200.", "RPBE relaxation of the bulk, in our DFT code (1 atoms): 6 s on 16 vCPUs (AMD EPYC).", "RPBE single point of the guest in the perfect crystal, in our DFT code (145 atoms): 69 s on one H200.", "RPBE single point of the perfect supercell, in our DFT code (144 atoms): 41 s on one H200.", "r²SCAN single point of the bicrystal with its guests, in our DFT code (251 atoms): 84 s on one H100.", "PBEsol single point of the bicrystal with its guests, in our DFT code (251 atoms): 41 s on one H200.", "PBEsol single points of the grains' perfect crystals, in our DFT code (1 atoms): 14 s on one H200.", "RPBE single point of the bicrystal with its guests, in our DFT code (251 atoms): 51 s on one H100.", "RPBE single points of the grains' perfect crystals, in our DFT code (1 atoms): 12 s on one H200.", "r²SCAN single point of the bicrystal, in our DFT code (249 atoms): 128 s on one H200.", "PBEsol single point of the bicrystal, in our DFT code (249 atoms): 43 s on one H200.", "RPBE single point of the bicrystal, in our DFT code (249 atoms): 45 s on one H200.", "r²SCAN transmission in our DFT code, 2 runs (378 to 379 atoms): 236 to 270 s each on one H200.", "PBEsol transmission in our DFT code, 2 runs (378 to 379 atoms): 226 s each on one H200.", "LAK transmission in our DFT code, 2 runs (378 to 379 atoms): 264 to 270 s each on one H200.", "r²SCAN relaxation of the boundary with its guests taken out again, in our DFT code (249 atoms): 22 s on one H200."]}